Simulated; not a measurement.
{"material": "amorphous Ta₀.₈Y₀.₂O₁.₄N₀.₆ on GaN", "family": "amorphous insulators on GaN and silicon carbide", "design": {"channel": "GaN", "host": "Ta", "guest": "Y", "share": 0.2, "nitrogen": 0.3}, "what": "one periodic stack of amorphous Ta₀.₈Y₀.₂O₁.₄N₀.₆ and GaN(0001), with two interfaces", "formula": "Ga120Ta28Y7H18N143O55", "method": "Quenched from the melt with the learned potential PET-MAD, and partly relaxed in r²SCAN with the channel's inner planes held. The barriers use this stack's line-up, HSE06 edges for the channel, and dielectric-dependent PBE0 edges for the vibrating glass. The channel is two mirrored halves, whose backs are capped with hydrogen and face each other across a gap.", "check_against_measurements": {"summary": "Barriers for holes were compared with 18 photoemission values from three groups, mostly of simple oxides on GaN. A change of insulator within one group's values was 0.63 eV off, against 1.03 eV for predicting no change, but among the metal oxides alone it was hardly better than predicting no change. Barriers for electrons failed the same check (1.6 eV off, no better than no change), and oxynitrides, the interface's own dipole and the other properties are unchecked.", "properties": {"barrier for holes": {"bar": "missed, with an error in a change of 0.63 eV, where 0.5 was allowed and predicting no change gives 1.03", "least_change_taken_as_resolved": "0.65 eV"}}, "failed": {"barrier for electrons": "an error in a change of 1.63 eV, against a bar of 0.50 and 1.60 for predicting no change"}}, "known_limit": "Against 12 measured cases on GaN and SiC, ten of this method's conduction edges were within about 0.8 eV, as often high as low. MgO's was about 3 eV too low, and that of an oxide of Al and Ti 1.5 eV too high. So a change in the barrier for electrons between insulators was no better than predicting none.", "caveats": ["By our own rule, a cell is partly crystallised if its cations' strongest Bragg peak is over half a perfect crystal's. Glassy ones have 0.15 to 0.4 of it, and some lie between.", "The hybrid's gaps of these glasses can miss those of real films by about 2 eV either way. Silica's is 9.9 eV against a measured 8.9 (Afanas'ev and Stesmans, 2000), and MgO's barriers on GaN are 2.3 eV for holes and 0.1 for electrons, against a measured 1.2 and 2.8 (Supardan and colleagues, 2019)."], "against_photoemission": "This very pair wasn't compared. In the check's Ta₂O₅ on GaN, the insulator's conduction edge over the channel's valence edge is 0.78 eV above one group's measured value, and the barrier for holes is 0.44 eV above one group's measured value. Nitrogen moves the valence edge, and this design may miss by another amount.", "quench_ps": 13.8, "partly_crystallised": false, "strongest_bragg_peak_of_the_cations": 0.37, "barriers_ev": {"electrons": 0.638, "holes": 0.197}, "r2scan_gap_at_one_k_point_ev": 2.124, "largest_force_left_ev_angstrom": 0.721, "structure_from_learned_potential": {"lattice_angstrom": [[9.567, 5.524, 0.0], [-9.567, 5.524, 0.0], [0.0, 0.0, 45.601]], "sites_fractional": [["Ga", 0.9965, 0.5014, 0.615], ["Ga", 0.1667, 0.8367, 0.6145], ["Ga", 0.994, 0.9974, 0.6136], ["Ga", 0.1609, 0.3321, 0.6124], ["Ga", 0.3302, 0.6652, 0.6153], ["Ga", 0.331, 0.1685, 0.6156], ["Ga", 0.4928, 0.4985, 0.619], ["Ga", 0.6658, 0.8318, 0.6167], ["Ga", 0.5018, 0.0027, 0.6161], ["Ga", 0.6644, 0.3358, 0.6121], ["Ga", 0.8322, 0.6672, 0.6172], ["Ga", 0.8311, 0.1653, 0.6132], ["N", 0.1654, 0.6681, 0.6016], ["N", 0.3349, 0.0038, 0.6015], ["N", 0.1628, 0.1647, 0.6012], ["N", 0.3319, 0.4997, 0.6012], ["N", 0.4987, 0.8326, 0.6024], ["N", 0.4948, 0.3361, 0.6018], ["N", 0.6621, 0.6622, 0.6029], ["N", 0.8279, 0.9963, 0.6003], ["N", 0.6645, 0.1676, 0.6004], ["N", 0.8327, 0.504, 0.6002], ["N", 0.9976, 0.8308, 0.6007], ["N", 0.9954, 0.3346, 0.6005], ["Ga", 0.1666, 0.6668, 0.5585], ["Ga", 0.334, 0.0008, 0.5585], ["Ga", 0.1664, 0.166, 0.5581], ["Ga", 0.3346, 0.5006, 0.5584], ["Ga", 0.5003, 0.8333, 0.559], ["Ga", 0.4987, 0.3345, 0.5586], ["Ga", 0.6661, 0.6654, 0.5595], ["Ga", 0.8322, 0.9987, 0.5579], ["Ga", 0.666, 0.1663, 0.5579], ["Ga", 0.8339, 0.5016, 0.558], ["Ga", 0.9991, 0.832, 0.5582], ["Ga", 0.9991, 0.3338, 0.5578], ["N", 0.0, 0.5, 0.5443], ["N", 0.1667, 0.8333, 0.5443], ["N", 0.0, 0.0, 0.5443], ["N", 0.1667, 0.3333, 0.5443], ["N", 0.3333, 0.6667, 0.5443], ["N", 0.3333, 0.1667, 0.5443], ["N", 0.5, 0.5, 0.5443], ["N", 0.6667, 0.8333, 0.5443], ["N", 0.5, 0.0, 0.5443], ["N", 0.6667, 0.3333, 0.5443], ["N", 0.8333, 0.6667, 0.5443], ["N", 0.8333, 0.1667, 0.5443], ["Ga", 0.0, 0.5, 0.5014], ["Ga", 0.1667, 0.8333, 0.5014], ["Ga", 0.0, 0.0, 0.5014], ["Ga", 0.1667, 0.3333, 0.5014], ["Ga", 0.3333, 0.6667, 0.5014], ["Ga", 0.3333, 0.1667, 0.5014], ["Ga", 0.5, 0.5, 0.5014], ["Ga", 0.6667, 0.8333, 0.5014], ["Ga", 0.5, 0.0, 0.5014], ["Ga", 0.6667, 0.3333, 0.5014], ["Ga", 0.8333, 0.6667, 0.5014], ["Ga", 0.8333, 0.1667, 0.5014], ["N", 0.1667, 0.6667, 0.4873], ["N", 0.3333, 1.0, 0.4873], ["N", 0.1667, 0.1667, 0.4873], ["N", 0.3333, 0.5, 0.4873], ["N", 0.5, 0.8333, 0.4873], ["N", 0.5, 0.3333, 0.4873], ["N", 0.6667, 0.6667, 0.4873], ["N", 0.8333, 1.0, 0.4873], ["N", 0.6667, 0.1667, 0.4873], ["N", 0.8333, 0.5, 0.4873], ["N", 0.0, 0.8333, 0.4873], ["N", 1.0, 0.3333, 0.4873], ["Ga", 0.1667, 0.6667, 0.4444], ["Ga", 0.3333, 1.0, 0.4444], ["Ga", 0.1667, 0.1667, 0.4444], ["Ga", 0.3333, 0.5, 0.4444], ["Ga", 0.5, 0.8333, 0.4444], ["Ga", 0.5, 0.3333, 0.4444], ["Ga", 0.6667, 0.6667, 0.4444], ["Ga", 0.8333, 1.0, 0.4444], ["Ga", 0.6667, 0.1667, 0.4444], ["Ga", 0.8333, 0.5, 0.4444], ["Ga", 0.0, 0.8333, 0.4444], ["Ga", 1.0, 0.3333, 0.4444], ["N", 0.0, 0.5, 0.4304], ["N", 0.1667, 0.8333, 0.4304], ["N", 0.0, 0.0, 0.4304], ["N", 0.1667, 0.3333, 0.4304], ["N", 0.3333, 0.6667, 0.4304], ["N", 0.3333, 0.1667, 0.4304], ["N", 0.5, 0.5, 0.4304], ["N", 0.6667, 0.8333, 0.4304], ["N", 0.5, 0.0, 0.4304], ["N", 0.6667, 0.3333, 0.4304], ["N", 0.8333, 0.6667, 0.4304], ["N", 0.8333, 0.1667, 0.4304], ["Ga", 0.0, 0.5, 0.3875], ["Ga", 0.1667, 0.8333, 0.3875], ["Ga", 0.0, 0.0, 0.3875], ["Ga", 0.1667, 0.3333, 0.3875], ["Ga", 0.3333, 0.6667, 0.3875], ["Ga", 0.3333, 0.1667, 0.3875], ["Ga", 0.5, 0.5, 0.3875], ["Ga", 0.6667, 0.8333, 0.3875], ["Ga", 0.5, 0.0, 0.3875], ["Ga", 0.6667, 0.3333, 0.3875], ["Ga", 0.8333, 0.6667, 0.3875], ["Ga", 0.8333, 0.1667, 0.3875], ["N", 0.1667, 0.6667, 0.3734], ["N", 0.3333, 1.0, 0.3734], ["N", 0.1667, 0.1667, 0.3734], ["N", 0.3333, 0.5, 0.3734], ["N", 0.5, 0.8333, 0.3734], ["N", 0.5, 0.3333, 0.3734], ["N", 0.6667, 0.6667, 0.3734], ["N", 0.8333, 1.0, 0.3734], ["N", 0.6667, 0.1667, 0.3734], ["N", 0.8333, 0.5, 0.3734], ["N", 0.0, 0.8333, 0.3734], ["N", 1.0, 0.3333, 0.3734], ["H", 0.3333, 1.0, 0.3511], ["H", 0.1667, 0.1667, 0.3511], ["H", 0.3333, 0.5, 0.3511], ["H", 0.5, 0.8333, 0.3511], ["H", 0.6667, 0.6667, 0.3511], ["H", 0.6667, 0.1667, 0.3511], ["H", 0.8333, 0.5, 0.3511], ["H", 0.0, 0.8333, 0.3511], ["H", 1.0, 0.3333, 0.3511], ["Ga", 0.0031, 0.501, 0.9974], ["Ga", 0.1684, 0.8338, 0.0073], ["Ga", 0.0026, 0.0025, 0.9999], ["Ga", 0.1647, 0.3283, 0.9985], ["Ga", 0.3358, 0.6675, 0.0005], ["Ga", 0.3366, 0.1693, 0.0014], ["Ga", 0.5011, 0.5024, 0.999], ["Ga", 0.6701, 0.8367, 0.0002], ["Ga", 0.5065, 0.0067, 0.0011], ["Ga", 0.6739, 0.3369, 0.999], ["Ga", 0.8317, 0.6643, 0.9998], ["Ga", 0.8356, 0.1691, 0.9974], ["N", 0.1691, 0.6668, 0.0141], ["N", 0.335, 0.0012, 0.0149], ["N", 0.1684, 0.167, 0.0149], ["N", 0.3317, 0.4981, 0.013], ["N", 0.5013, 0.834, 0.0147], ["N", 0.5051, 0.3371, 0.014], ["N", 0.6682, 0.6682, 0.0142], ["N", 0.8367, 0.0023, 0.0135], ["N", 0.6719, 0.1722, 0.0146], ["N", 0.8383, 0.5031, 0.0141], ["N", 0.9991, 0.8322, 0.0135], ["N", 0.0034, 0.336, 0.0129], ["Ga", 0.1665, 0.6642, 0.0576], ["Ga", 0.3354, 0.0019, 0.0581], ["Ga", 0.1669, 0.1674, 0.0571], ["Ga", 0.333, 0.4989, 0.0563], ["Ga", 0.5004, 0.8333, 0.0571], ["Ga", 0.5019, 0.3348, 0.0566], ["Ga", 0.6665, 0.6667, 0.0568], ["Ga", 0.8335, 0.001, 0.0564], ["Ga", 0.6685, 0.1684, 0.0568], ["Ga", 0.8339, 0.4999, 0.0565], ["Ga", 0.9978, 0.8331, 0.0575], ["Ga", 0.0002, 0.3333, 0.0559], ["N", 0.0, 0.5, 0.071], ["N", 0.1667, 0.8333, 0.071], ["N", 0.0, 0.0, 0.071], ["N", 0.1667, 0.3333, 0.071], ["N", 0.3333, 0.6667, 0.071], ["N", 0.3333, 0.1667, 0.071], ["N", 0.5, 0.5, 0.071], ["N", 0.6667, 0.8333, 0.071], ["N", 0.5, 0.0, 0.071], ["N", 0.6667, 0.3333, 0.071], ["N", 0.8333, 0.6667, 0.071], ["N", 0.8333, 0.1667, 0.071], ["Ga", 0.0, 0.5, 0.1139], ["Ga", 0.1667, 0.8333, 0.1139], ["Ga", 0.0, 0.0, 0.1139], ["Ga", 0.1667, 0.3333, 0.1139], ["Ga", 0.3333, 0.6667, 0.1139], ["Ga", 0.3333, 0.1667, 0.1139], ["Ga", 0.5, 0.5, 0.1139], ["Ga", 0.6667, 0.8333, 0.1139], ["Ga", 0.5, 0.0, 0.1139], ["Ga", 0.6667, 0.3333, 0.1139], ["Ga", 0.8333, 0.6667, 0.1139], ["Ga", 0.8333, 0.1667, 0.1139], ["N", 0.1667, 0.6667, 0.1279], ["N", 0.3333, 1.0, 0.1279], ["N", 0.1667, 0.1667, 0.1279], ["N", 0.3333, 0.5, 0.1279], ["N", 0.5, 0.8333, 0.1279], ["N", 0.5, 0.3333, 0.1279], ["N", 0.6667, 0.6667, 0.1279], ["N", 0.8333, 1.0, 0.1279], ["N", 0.6667, 0.1667, 0.1279], ["N", 0.8333, 0.5, 0.1279], ["N", 0.0, 0.8333, 0.1279], ["N", 1.0, 0.3333, 0.1279], ["Ga", 0.1667, 0.6667, 0.1709], ["Ga", 0.3333, 1.0, 0.1709], ["Ga", 0.1667, 0.1667, 0.1709], ["Ga", 0.3333, 0.5, 0.1709], ["Ga", 0.5, 0.8333, 0.1709], ["Ga", 0.5, 0.3333, 0.1709], ["Ga", 0.6667, 0.6667, 0.1709], ["Ga", 0.8333, 1.0, 0.1709], ["Ga", 0.6667, 0.1667, 0.1709], ["Ga", 0.8333, 0.5, 0.1709], ["Ga", 0.0, 0.8333, 0.1709], ["Ga", 1.0, 0.3333, 0.1709], ["N", 0.0, 0.5, 0.1849], ["N", 0.1667, 0.8333, 0.1849], ["N", 0.0, 0.0, 0.1849], ["N", 0.1667, 0.3333, 0.1849], ["N", 0.3333, 0.6667, 0.1849], ["N", 0.3333, 0.1667, 0.1849], ["N", 0.5, 0.5, 0.1849], ["N", 0.6667, 0.8333, 0.1849], ["N", 0.5, 0.0, 0.1849], ["N", 0.6667, 0.3333, 0.1849], ["N", 0.8333, 0.6667, 0.1849], ["N", 0.8333, 0.1667, 0.1849], ["Ga", 0.0, 0.5, 0.2278], ["Ga", 0.1667, 0.8333, 0.2278], ["Ga", 0.0, 0.0, 0.2278], ["Ga", 0.1667, 0.3333, 0.2278], ["Ga", 0.3333, 0.6667, 0.2278], ["Ga", 0.3333, 0.1667, 0.2278], ["Ga", 0.5, 0.5, 0.2278], ["Ga", 0.6667, 0.8333, 0.2278], ["Ga", 0.5, 0.0, 0.2278], ["Ga", 0.6667, 0.3333, 0.2278], ["Ga", 0.8333, 0.6667, 0.2278], ["Ga", 0.8333, 0.1667, 0.2278], ["N", 0.1667, 0.6667, 0.2419], ["N", 0.3333, 1.0, 0.2419], ["N", 0.1667, 0.1667, 0.2419], ["N", 0.3333, 0.5, 0.2419], ["N", 0.5, 0.8333, 0.2419], ["N", 0.5, 0.3333, 0.2419], ["N", 0.6667, 0.6667, 0.2419], ["N", 0.8333, 1.0, 0.2419], ["N", 0.6667, 0.1667, 0.2419], ["N", 0.8333, 0.5, 0.2419], ["N", 0.0, 0.8333, 0.2419], ["N", 1.0, 0.3333, 0.2419], ["H", 0.3333, 1.0, 0.2642], ["H", 0.1667, 0.1667, 0.2642], ["H", 0.3333, 0.5, 0.2642], ["H", 0.5, 0.8333, 0.2642], ["H", 0.6667, 0.6667, 0.2642], ["H", 0.6667, 0.1667, 0.2642], ["H", 0.8333, 0.5, 0.2642], ["H", 0.0, 0.8333, 0.2642], ["H", 1.0, 0.3333, 0.2642], ["O", 0.6549, 0.5068, 0.9101], ["N", 0.6187, 0.1811, 0.8622], ["Y", 0.742, 0.3994, 0.8038], ["Ta", 0.0191, 0.8521, 0.6769], ["N", 0.9183, 0.1055, 0.8336], ["N", 0.8934, 0.1934, 0.7138], ["Ta", 0.266, 0.4235, 0.8409], ["O", 0.4152, 0.6082, 0.8506], ["Ta", 0.7158, 0.0985, 0.8468], ["Ta", 0.5978, 0.4774, 0.7409], ["Ta", 0.0884, 0.5527, 0.7967], ["O", 0.2718, 0.1198, 0.7797], ["Y", 0.4641, 0.122, 0.7565], ["O", 0.4528, 0.3045, 0.7235], ["O", 0.4158, 0.8719, 0.85], ["N", 0.6534, 0.8207, 0.9584], ["N", 0.6856, 0.3596, 0.9567], ["N", 0.1136, 0.6554, 0.7622], ["O", 0.3066, 0.0583, 0.8428], ["O", 0.1897, 0.9888, 0.9097], ["O", 0.1789, 0.5034, 0.709], ["Ta", 0.4984, 0.8453, 0.9437], ["O", 0.0268, 0.1674, 0.7656], ["O", 0.1112, 0.0261, 0.7027], ["Ta", 0.8137, 0.4709, 0.6777], ["Ta", 0.0129, 0.1258, 0.7247], ["Ta", 0.9971, 0.8705, 0.8948], ["O", 0.3239, 0.3185, 0.914], ["O", 0.6983, 0.5193, 0.7037], ["N", 0.3619, 0.0443, 0.7087], ["O", 0.207, 0.2799, 0.7065], ["N", 0.5128, 0.0034, 0.6579], ["O", 0.3357, 0.6743, 0.9587], ["Ta", 0.8135, 0.2811, 0.738], ["Ta", 0.6662, 0.3666, 0.8803], ["Ta", 0.5402, 0.5794, 0.7987], ["O", 0.8731, 0.9415, 0.7269], ["O", 0.2993, 0.7664, 0.7089], ["N", 0.4094, 0.4051, 0.8184], ["Ta", 0.646, 0.6538, 0.6802], ["O", 0.6739, 0.3602, 0.6519], ["Ta", 0.687, 0.0901, 0.6821], ["N", 0.1291, 0.3915, 0.8753], ["N", 0.5167, 0.0042, 0.9607], ["O", 0.27, 0.6649, 0.8931], ["O", 0.9671, 0.5509, 0.8256], ["O", 0.9169, 0.4704, 0.715], ["N", 0.8341, 0.6678, 0.6615], ["Y", 0.7036, 0.1672, 0.9263], ["O", 0.8066, 0.9086, 0.7914], ["O", 0.9685, 0.5015, 0.6552], ["O", 0.5213, 0.2294, 0.8018], ["Ta", 0.4543, 0.7658, 0.8777], ["N", 0.9297, 0.3664, 0.7736], ["N", 0.4715, 0.5101, 0.6639], ["O", 0.8244, 0.8105, 0.9107], ["O", 0.0325, 0.74, 0.7085], ["O", 0.3877, 0.9136, 0.775], ["Y", 0.2882, 0.4906, 0.9272], ["O", 0.8161, 0.6618, 0.9578], ["Ta", 0.1115, 0.6302, 0.7224], ["N", 0.9969, 0.5248, 0.957], ["N", 0.1386, 0.4012, 0.8088], ["N", 0.5056, 0.7291, 0.7875], ["O", 0.9608, 0.8807, 0.8546], ["Y", 0.0468, 0.5558, 0.8739], ["Ta", 0.345, 0.1949, 0.8151], ["O", 0.8363, 0.1525, 0.8847], ["O", 0.3344, 0.1915, 0.6563], ["O", 0.4521, 0.4815, 0.761], ["Ta", 0.1882, 0.1491, 0.9369], ["Y", 0.3941, 0.0289, 0.882], ["O", 0.6222, 0.9415, 0.7072], ["O", 0.1516, 0.3438, 0.6526], ["O", 0.1695, 0.3072, 0.9574], ["O", 0.8331, 0.172, 0.9584], ["Ta", 0.273, 0.4774, 0.6774], ["N", 0.5071, 0.5119, 0.9569], ["N", 0.5286, 0.928, 0.9045], ["O", 0.6937, 0.5671, 0.7784], ["O", 0.5083, 0.6669, 0.9093], ["O", 0.306, 0.6362, 0.6558], ["O", 0.995, 0.6993, 0.9001], ["O", 0.6728, 0.1106, 0.7542], ["O", 0.6877, 0.6824, 0.8276], ["Ta", 0.6558, 0.673, 0.9352], ["O", 0.8176, 0.1342, 0.6527], ["O", 0.612, 0.0016, 0.8122], ["N", 0.1759, 0.8607, 0.6568], ["O", 0.7001, 0.2573, 0.6989], ["O", 0.0439, 0.016, 0.9607], ["Ta", 0.4331, 0.8383, 0.8053], ["O", 0.2491, 0.6795, 0.8177], ["Y", 0.6741, 0.8827, 0.7492], ["Ta", 0.8068, 0.8752, 0.8306], ["Ta", 0.8545, 0.5209, 0.9362], ["O", 0.6734, 0.3538, 0.753], ["O", 0.6728, 0.8895, 0.8558], ["Ta", 0.0169, 0.1897, 0.8717], ["O", 0.193, 0.2241, 0.8466], ["O", 0.6678, 0.8035, 0.6573], ["O", 0.0383, 0.086, 0.9016], ["O", 0.6128, 0.6709, 0.7209], ["O", 0.8229, 0.2602, 0.8215], ["O", 0.9783, 0.965, 0.653], ["N", 0.5148, 0.2272, 0.9071], ["Ta", 0.3427, 0.908, 0.6818], ["Ta", 0.3088, 0.1821, 0.6961], ["N", 0.8431, 0.4122, 0.8989], ["Ta", 0.5061, 0.3345, 0.9392], ["Ta", 0.9696, 0.2373, 0.798], ["N", 0.3478, 0.1801, 0.9601], ["O", 0.6826, 0.4515, 0.8447]]}, "structure_after_r2scan": {"lattice_angstrom": [[9.567, 5.524, 0.0], [-9.567, 5.524, 0.0], [0.0, 0.0, 45.601]], "sites_fractional": [["Ga", 0.0031, 0.5062, 0.6149], ["Ga", 0.1768, 0.8419, 0.6167], ["Ga", 0.0027, 0.0021, 0.6152], ["Ga", 0.1707, 0.3387, 0.6127], ["Ga", 0.338, 0.6732, 0.6141], ["Ga", 0.3369, 0.1726, 0.6155], ["Ga", 0.5052, 0.5086, 0.6181], ["Ga", 0.6729, 0.8406, 0.6171], ["Ga", 0.5062, 0.0078, 0.6149], ["Ga", 0.6717, 0.3413, 0.6145], ["Ga", 0.8389, 0.6735, 0.6169], ["Ga", 0.8385, 0.1712, 0.6132], ["N", 0.1713, 0.673, 0.6016], ["N", 0.3389, 0.0078, 0.6012], ["N", 0.1689, 0.1701, 0.6014], ["N", 0.3403, 0.5068, 0.6008], ["N", 0.5063, 0.8384, 0.6015], ["N", 0.5026, 0.3412, 0.6024], ["N", 0.6713, 0.6726, 0.6026], ["N", 0.8372, 0.0018, 0.6007], ["N", 0.6716, 0.1748, 0.6005], ["N", 0.838, 0.5082, 0.6006], ["N", 0.0071, 0.8363, 0.6015], ["N", 0.0046, 0.3404, 0.6008], ["Ga", 0.1671, 0.6679, 0.5586], ["Ga", 0.3337, 0.0007, 0.5585], ["Ga", 0.1666, 0.1663, 0.5584], ["Ga", 0.3353, 0.5014, 0.5582], ["Ga", 0.5015, 0.834, 0.5586], ["Ga", 0.5003, 0.335, 0.559], ["Ga", 0.6673, 0.6673, 0.5594], ["Ga", 0.8334, 0.999, 0.5583], ["Ga", 0.6668, 0.1678, 0.5581], ["Ga", 0.834, 0.5017, 0.5584], ["Ga", 0.0007, 0.8329, 0.5589], ["Ga", 0.0003, 0.3345, 0.558], ["N", 0.0, 0.5, 0.5443], ["N", 0.1667, 0.8333, 0.5443], ["N", 0.0, 0.0, 0.5443], ["N", 0.1667, 0.3333, 0.5443], ["N", 0.3333, 0.6667, 0.5443], ["N", 0.3333, 0.1667, 0.5443], ["N", 0.5, 0.5, 0.5443], ["N", 0.6667, 0.8333, 0.5443], ["N", 0.5, 0.0, 0.5443], ["N", 0.6667, 0.3333, 0.5443], ["N", 0.8333, 0.6667, 0.5443], ["N", 0.8333, 0.1667, 0.5443], ["Ga", 0.0, 0.5, 0.5014], ["Ga", 0.1667, 0.8333, 0.5014], ["Ga", 0.0, 0.0, 0.5014], ["Ga", 0.1667, 0.3333, 0.5014], ["Ga", 0.3333, 0.6667, 0.5014], ["Ga", 0.3333, 0.1667, 0.5014], ["Ga", 0.5, 0.5, 0.5014], ["Ga", 0.6667, 0.8333, 0.5014], ["Ga", 0.5, 0.0, 0.5014], ["Ga", 0.6667, 0.3333, 0.5014], ["Ga", 0.8333, 0.6667, 0.5014], ["Ga", 0.8333, 0.1667, 0.5014], ["N", 0.1667, 0.6667, 0.4873], ["N", 0.3333, 1.0, 0.4873], ["N", 0.1667, 0.1667, 0.4873], ["N", 0.3333, 0.5, 0.4873], ["N", 0.5, 0.8333, 0.4873], ["N", 0.5, 0.3333, 0.4873], ["N", 0.6667, 0.6667, 0.4873], ["N", 0.8333, 1.0, 0.4873], ["N", 0.6667, 0.1667, 0.4873], ["N", 0.8333, 0.5, 0.4873], ["N", 0.0, 0.8333, 0.4873], ["N", 1.0, 0.3333, 0.4873], ["Ga", 0.1667, 0.6667, 0.4444], ["Ga", 0.3333, 1.0, 0.4444], ["Ga", 0.1667, 0.1667, 0.4444], ["Ga", 0.3333, 0.5, 0.4444], ["Ga", 0.5, 0.8333, 0.4444], ["Ga", 0.5, 0.3333, 0.4444], ["Ga", 0.6667, 0.6667, 0.4444], ["Ga", 0.8333, 1.0, 0.4444], ["Ga", 0.6667, 0.1667, 0.4444], ["Ga", 0.8333, 0.5, 0.4444], ["Ga", 0.0, 0.8333, 0.4444], ["Ga", 1.0, 0.3333, 0.4444], ["N", 0.0, 0.5, 0.4304], ["N", 0.1667, 0.8333, 0.4304], ["N", 0.0, 0.0, 0.4304], ["N", 0.1667, 0.3333, 0.4304], ["N", 0.3333, 0.6667, 0.4304], ["N", 0.3333, 0.1667, 0.4304], ["N", 0.5, 0.5, 0.4304], ["N", 0.6667, 0.8333, 0.4304], ["N", 0.5, 0.0, 0.4304], ["N", 0.6667, 0.3333, 0.4304], ["N", 0.8333, 0.6667, 0.4304], ["N", 0.8333, 0.1667, 0.4304], ["Ga", 0.0, 0.5, 0.3875], ["Ga", 0.1667, 0.8333, 0.3875], ["Ga", 0.0, 0.0, 0.3875], ["Ga", 0.1667, 0.3333, 0.3875], ["Ga", 0.3333, 0.6667, 0.3875], ["Ga", 0.3333, 0.1667, 0.3875], ["Ga", 0.5, 0.5, 0.3875], ["Ga", 0.6667, 0.8333, 0.3875], ["Ga", 0.5, 0.0, 0.3875], ["Ga", 0.6667, 0.3333, 0.3875], ["Ga", 0.8333, 0.6667, 0.3875], ["Ga", 0.8333, 0.1667, 0.3875], ["N", 0.1667, 0.6667, 0.3734], ["N", 0.3333, 1.0, 0.3734], ["N", 0.1667, 0.1667, 0.3734], ["N", 0.3333, 0.5, 0.3734], ["N", 0.5, 0.8333, 0.3734], ["N", 0.5, 0.3333, 0.3734], ["N", 0.6667, 0.6667, 0.3734], ["N", 0.8333, 1.0, 0.3734], ["N", 0.6667, 0.1667, 0.3734], ["N", 0.8333, 0.5, 0.3734], ["N", 0.0, 0.8333, 0.3734], ["N", 1.0, 0.3333, 0.3734], ["H", 0.3333, 1.0, 0.3511], ["H", 0.1667, 0.1667, 0.3511], ["H", 0.3333, 0.5, 0.3511], ["H", 0.5, 0.8333, 0.3511], ["H", 0.6667, 0.6667, 0.3511], ["H", 0.6667, 0.1667, 0.3511], ["H", 0.8333, 0.5, 0.3511], ["H", 0.0, 0.8333, 0.3511], ["H", 1.0, 0.3333, 0.3511], ["Ga", 0.0019, 0.5, 0.998], ["Ga", 0.1684, 0.8331, 0.0069], ["Ga", 0.0021, 0.002, 0.0002], ["Ga", 0.164, 0.3274, 0.9986], ["Ga", 0.3361, 0.6668, 0.0009], ["Ga", 0.3355, 0.1677, 0.0011], ["Ga", 0.5014, 0.5009, 0.9988], ["Ga", 0.6704, 0.8352, 0.9994], ["Ga", 0.5067, 0.0046, 0.0003], ["Ga", 0.672, 0.3338, 0.9994], ["Ga", 0.8311, 0.6629, 0.0003], ["Ga", 0.8351, 0.1682, 0.997], ["N", 0.1691, 0.6663, 0.0143], ["N", 0.3358, 0.0004, 0.0146], ["N", 0.1683, 0.1663, 0.0149], ["N", 0.332, 0.497, 0.0131], ["N", 0.5023, 0.8332, 0.0146], ["N", 0.504, 0.3353, 0.014], ["N", 0.6679, 0.6673, 0.0142], ["N", 0.836, 0.0015, 0.0133], ["N", 0.6713, 0.1697, 0.0146], ["N", 0.8365, 0.5012, 0.0145], ["N", 0.9992, 0.8316, 0.0136], ["N", 0.0025, 0.3345, 0.013], ["Ga", 0.1665, 0.6643, 0.0575], ["Ga", 0.3356, 0.0018, 0.0577], ["Ga", 0.1669, 0.1675, 0.0571], ["Ga", 0.3329, 0.4986, 0.0563], ["Ga", 0.5008, 0.8334, 0.0569], ["Ga", 0.5016, 0.3345, 0.0566], ["Ga", 0.6663, 0.6667, 0.0567], ["Ga", 0.8331, 0.0009, 0.0562], ["Ga", 0.6683, 0.1679, 0.0567], ["Ga", 0.8334, 0.4996, 0.0567], ["Ga", 0.9979, 0.8331, 0.0574], ["Ga", 1.0, 0.3329, 0.0558], ["N", 0.0, 0.5, 0.071], ["N", 0.1667, 0.8333, 0.071], ["N", 0.0, 0.0, 0.071], ["N", 0.1667, 0.3333, 0.071], ["N", 0.3333, 0.6667, 0.071], ["N", 0.3333, 0.1667, 0.071], ["N", 0.5, 0.5, 0.071], ["N", 0.6667, 0.8333, 0.071], ["N", 0.5, 0.0, 0.071], ["N", 0.6667, 0.3333, 0.071], ["N", 0.8333, 0.6667, 0.071], ["N", 0.8333, 0.1667, 0.071], ["Ga", 0.0, 0.5, 0.1139], ["Ga", 0.1667, 0.8333, 0.1139], ["Ga", 0.0, 0.0, 0.1139], ["Ga", 0.1667, 0.3333, 0.1139], ["Ga", 0.3333, 0.6667, 0.1139], ["Ga", 0.3333, 0.1667, 0.1139], ["Ga", 0.5, 0.5, 0.1139], ["Ga", 0.6667, 0.8333, 0.1139], ["Ga", 0.5, 0.0, 0.1139], ["Ga", 0.6667, 0.3333, 0.1139], ["Ga", 0.8333, 0.6667, 0.1139], ["Ga", 0.8333, 0.1667, 0.1139], ["N", 0.1667, 0.6667, 0.1279], ["N", 0.3333, 1.0, 0.1279], ["N", 0.1667, 0.1667, 0.1279], ["N", 0.3333, 0.5, 0.1279], ["N", 0.5, 0.8333, 0.1279], ["N", 0.5, 0.3333, 0.1279], ["N", 0.6667, 0.6667, 0.1279], ["N", 0.8333, 1.0, 0.1279], ["N", 0.6667, 0.1667, 0.1279], ["N", 0.8333, 0.5, 0.1279], ["N", 0.0, 0.8333, 0.1279], ["N", 1.0, 0.3333, 0.1279], ["Ga", 0.1667, 0.6667, 0.1709], ["Ga", 0.3333, 1.0, 0.1709], ["Ga", 0.1667, 0.1667, 0.1709], ["Ga", 0.3333, 0.5, 0.1709], ["Ga", 0.5, 0.8333, 0.1709], ["Ga", 0.5, 0.3333, 0.1709], ["Ga", 0.6667, 0.6667, 0.1709], ["Ga", 0.8333, 1.0, 0.1709], ["Ga", 0.6667, 0.1667, 0.1709], ["Ga", 0.8333, 0.5, 0.1709], ["Ga", 0.0, 0.8333, 0.1709], ["Ga", 1.0, 0.3333, 0.1709], ["N", 0.0, 0.5, 0.1849], ["N", 0.1667, 0.8333, 0.1849], ["N", 0.0, 0.0, 0.1849], ["N", 0.1667, 0.3333, 0.1849], ["N", 0.3333, 0.6667, 0.1849], ["N", 0.3333, 0.1667, 0.1849], ["N", 0.5, 0.5, 0.1849], ["N", 0.6667, 0.8333, 0.1849], ["N", 0.5, 0.0, 0.1849], ["N", 0.6667, 0.3333, 0.1849], ["N", 0.8333, 0.6667, 0.1849], ["N", 0.8333, 0.1667, 0.1849], ["Ga", 0.0, 0.5, 0.2278], ["Ga", 0.1667, 0.8333, 0.2278], ["Ga", 0.0, 0.0, 0.2278], ["Ga", 0.1667, 0.3333, 0.2278], ["Ga", 0.3333, 0.6667, 0.2278], ["Ga", 0.3333, 0.1667, 0.2278], ["Ga", 0.5, 0.5, 0.2278], ["Ga", 0.6667, 0.8333, 0.2278], ["Ga", 0.5, 0.0, 0.2278], ["Ga", 0.6667, 0.3333, 0.2278], ["Ga", 0.8333, 0.6667, 0.2278], ["Ga", 0.8333, 0.1667, 0.2278], ["N", 0.1667, 0.6667, 0.2419], ["N", 0.3333, 1.0, 0.2419], ["N", 0.1667, 0.1667, 0.2419], ["N", 0.3333, 0.5, 0.2419], ["N", 0.5, 0.8333, 0.2419], ["N", 0.5, 0.3333, 0.2419], ["N", 0.6667, 0.6667, 0.2419], ["N", 0.8333, 1.0, 0.2419], ["N", 0.6667, 0.1667, 0.2419], ["N", 0.8333, 0.5, 0.2419], ["N", 0.0, 0.8333, 0.2419], ["N", 1.0, 0.3333, 0.2419], ["H", 0.3333, 1.0, 0.2642], ["H", 0.1667, 0.1667, 0.2642], ["H", 0.3333, 0.5, 0.2642], ["H", 0.5, 0.8333, 0.2642], ["H", 0.6667, 0.6667, 0.2642], ["H", 0.6667, 0.1667, 0.2642], ["H", 0.8333, 0.5, 0.2642], ["H", 0.0, 0.8333, 0.2642], ["H", 1.0, 0.3333, 0.2642], ["O", 0.653, 0.5027, 0.9102], ["N", 0.6211, 0.1836, 0.8623], ["Y", 0.7187, 0.3771, 0.8028], ["Ta", 0.0334, 0.8441, 0.6776], ["N", 0.9082, 0.0997, 0.8333], ["N", 0.8431, 0.1266, 0.7154], ["Ta", 0.25, 0.4301, 0.8345], ["O", 0.4158, 0.6081, 0.8492], ["Ta", 0.7039, 0.0882, 0.8462], ["Ta", 0.5873, 0.4538, 0.7376], ["Ta", 0.0546, 0.4927, 0.7914], ["O", 0.2454, 0.0967, 0.7826], ["Y", 0.4263, 0.0756, 0.7626], ["O", 0.4371, 0.3231, 0.7125], ["O", 0.3581, 0.8227, 0.8523], ["N", 0.6547, 0.8167, 0.9576], ["N", 0.6809, 0.3498, 0.9572], ["N", 0.1087, 0.6176, 0.7597], ["O", 0.2959, 0.0607, 0.8457], ["O", 0.1913, 0.992, 0.911], ["O", 0.2063, 0.493, 0.709], ["Ta", 0.4991, 0.842, 0.9427], ["O", 0.0098, 0.1208, 0.7606], ["O", 0.105, 0.9771, 0.7089], ["Ta", 0.8379, 0.4998, 0.6784], ["Ta", 0.9835, 0.0729, 0.7215], ["Ta", 0.0056, 0.8792, 0.8912], ["O", 0.3261, 0.3147, 0.9147], ["O", 0.7153, 0.5462, 0.7059], ["N", 0.3699, 0.0457, 0.7111], ["O", 0.156, 0.216, 0.7036], ["N", 0.5191, 0.0025, 0.6554], ["O", 0.3404, 0.6729, 0.9595], ["Ta", 0.77, 0.2352, 0.7347], ["Ta", 0.6671, 0.3691, 0.8796], ["Ta", 0.5361, 0.5686, 0.7946], ["O", 0.8373, 0.8815, 0.7168], ["O", 0.273, 0.752, 0.7103], ["N", 0.3994, 0.4058, 0.8159], ["Ta", 0.6687, 0.6868, 0.6817], ["O", 0.6939, 0.3803, 0.6541], ["Ta", 0.688, 0.0595, 0.6787], ["N", 0.1207, 0.3913, 0.8698], ["N", 0.5178, 0.0002, 0.9599], ["O", 0.2671, 0.6387, 0.8975], ["O", 0.9487, 0.5149, 0.8211], ["O", 0.9003, 0.4306, 0.7129], ["N", 0.8415, 0.6813, 0.6601], ["Y", 0.7045, 0.1612, 0.9247], ["O", 0.7927, 0.9487, 0.7895], ["O", 0.9848, 0.5153, 0.655], ["O", 0.4985, 0.2162, 0.8026], ["Ta", 0.4393, 0.7465, 0.8781], ["N", 0.9009, 0.3272, 0.7688], ["N", 0.5059, 0.5445, 0.661], ["O", 0.8379, 0.7953, 0.9106], ["O", 0.0039, 0.6812, 0.7021], ["O", 0.3401, 0.8679, 0.7807], ["Y", 0.2956, 0.4883, 0.9286], ["O", 0.8123, 0.6528, 0.9587], ["Ta", 0.1035, 0.5894, 0.72], ["N", 0.9944, 0.5235, 0.9579], ["N", 0.1027, 0.3435, 0.8027], ["N", 0.4999, 0.7197, 0.7858], ["O", 0.9512, 0.8909, 0.8522], ["Y", 0.0511, 0.558, 0.8691], ["Ta", 0.3224, 0.1888, 0.8166], ["O", 0.832, 0.1466, 0.8836], ["O", 0.3318, 0.1838, 0.6559], ["O", 0.4486, 0.4709, 0.7581], ["Ta", 0.1814, 0.143, 0.9366], ["Y", 0.3869, 0.022, 0.8826], ["O", 0.5555, 0.911, 0.7053], ["O", 0.1942, 0.3706, 0.6528], ["O", 0.1677, 0.3052, 0.9578], ["O", 0.832, 0.17, 0.958], ["Ta", 0.3159, 0.5126, 0.6755], ["N", 0.5091, 0.5074, 0.9569], ["N", 0.5247, 0.92, 0.9031], ["O", 0.6854, 0.5404, 0.7749], ["O", 0.5144, 0.6631, 0.909], ["O", 0.3273, 0.6638, 0.6557], ["O", 0.0391, 0.7327, 0.8874], ["O", 0.6337, 0.0733, 0.7557], ["O", 0.7038, 0.6892, 0.8188], ["Ta", 0.6592, 0.6689, 0.9347], ["O", 0.8364, 0.1507, 0.6523], ["O", 0.559, 0.9686, 0.8185], ["N", 0.1988, 0.8633, 0.6594], ["O", 0.6754, 0.2077, 0.6966], ["O", 0.0391, 0.0142, 0.9609], ["Ta", 0.4019, 0.7947, 0.8082], ["O", 0.2256, 0.6015, 0.818], ["Y", 0.6464, 0.8714, 0.7449], ["Ta", 0.7975, 0.8769, 0.8284], ["Ta", 0.8449, 0.5067, 0.9381], ["O", 0.6321, 0.3119, 0.7489], ["O", 0.6656, 0.8765, 0.8548], ["Ta", 0.0156, 0.1908, 0.8691], ["O", 0.1861, 0.2262, 0.8436], ["O", 0.6866, 0.8442, 0.659], ["O", 0.0455, 0.093, 0.9001], ["O", 0.5754, 0.6656, 0.7173], ["O", 0.7847, 0.2188, 0.8148], ["O", 0.0085, 0.9735, 0.6547], ["N", 0.5167, 0.2261, 0.9064], ["Ta", 0.3698, 0.9104, 0.6861], ["Ta", 0.2944, 0.1613, 0.6951], ["N", 0.8475, 0.4234, 0.8982], ["Ta", 0.4979, 0.3248, 0.9386], ["Ta", 0.9269, 0.1789, 0.7922], ["N", 0.3437, 0.1731, 0.9599], ["O", 0.6745, 0.449, 0.8438]]}, "definitions": "The barrier for holes is the channel's valence edge less the insulator's, and that for electrons is the insulator's conduction edge less the channel's. By our own rule, the glass's valence edge passes over one filled level for every 20 anions, which in oxides usually puts it 0.2 to 0.7 eV under the highest, and with nitrogen can put it further. Its conduction edge passes over up to as many empty levels that are spread over fewer than ten atoms.", "run_times": ["r²SCAN and HSE06 on the channel's crystal (4 atoms): 11 s on 16 vCPUs (Intel Xeon).", "melt, quench and vibrations of the glass with PET-MAD, 6 runs (105 atoms): 1,091 to 4,644 s each on 4 vCPUs (AMD EPYC, Intel Xeon).", "r²SCAN relaxation of the glass in the DFT code, 6 runs (105 atoms): 288 to 710 s each on 16 vCPUs (Intel Xeon).", "levels of the glass in the DFT code, once with HSE06 and twice with dielectric-dependent PBE0, 6 runs (105 atoms): 411 to 767 s each on 16 vCPUs (Intel Xeon).", "melt and quench of the insulator on the channel with PET-MAD, 10 runs (281 atoms): 722 to 2,167 s each on 16 vCPUs (AMD EPYC, Intel Xeon).", "r²SCAN relaxation of the stack in the DFT code, 10 runs (371 atoms): 371 to 857 s each on 16 vCPUs (Intel Xeon)."]}